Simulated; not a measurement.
{"formula": "Bi3Mg2Sb3O14", "space_group": "R-3m", "property": "Seebeck coefficient against doping and temperature", "of": {"carriers": "holes"}, "method": {"name": "Boltzmann equation at a constant relaxation time, on HSE06's bands with spin–orbit coupling, as our own script fitted them to its levels and r²SCAN's", "program": "The DFT code and BoltzTraP2 26.3.1", "known_error": "In our only tests with gaps over 1 eV in r²SCAN, on three oxides and TiCoSb, whose gaps reach 2.2 eV, it fell short of all 14 measured coefficients, typically by a third."}, "notes": ["BoltzTraP2 interpolated the bands from 101 k-points that symmetry leaves distinct, and misses further points near the edges by about 1 meV.", "Each mass is that of one parabolic band with as many holes and the same conductivity or Seebeck coefficient.", "The values without an axis are for grains of all orientations side by side.", "While one sign of carrier conducts, the coefficient depends on how the relaxation time changes with energy, and not on its length. The second set of values has scattering in proportion to the density of states, which in doped crystals missed measurements by more, nearly always falling short, and sometimes had the wrong sign.", "Doping only moves the Fermi level in the static crystal's bands, which is crude at 10²¹ per cm³. Phonon drag and polarons are left out, and whether the crystal can be so doped or so heated isn't calculated.", "The remaining notes are on the crystal's structure and ground state.", "With spin–orbit coupling a gap in r²SCAN is usually too narrow, so it needn't be nearer the real one than the gap without."], "caution": "Some of these results are doubtful; see the notes after them.", "values": {"net_doping_per_cm3": [1e+18, 1e+19, 1e+20, 1e+21], "seebeck_coefficient_microvolt_per_K": {"300 K": [727, 529, 331, 137], "600 K": [777, 579, 380, 180], "900 K": [802, 603, 405, 204]}, "seebeck_coefficient_with_scattering_by_density_of_states_microvolt_per_K": {"300 K": [699, 501, 306, 135], "600 K": [784, 585, 388, 195], "900 K": [815, 617, 418, 220]}, "seebeck_coefficient_by_axis_microvolt_per_K": {"a": {"300 K": [725, 527, 329, 136], "600 K": [774, 576, 377, 177], "900 K": [797, 599, 400, 199]}, "c": {"300 K": [732, 534, 336, 140], "600 K": [784, 585, 387, 188], "900 K": [811, 613, 414, 215]}}, "conductivity_over_relaxation_time_1e18_per_ohm_m_s": {"300 K": [0.0069, 0.069, 0.68, 6.0], "600 K": [0.0053, 0.053, 0.52, 4.9], "900 K": [0.0045, 0.044, 0.44, 4.2]}, "conductivity_over_relaxation_time_by_axis_1e18_per_ohm_m_s": {"a": {"300 K": [0.0074, 0.073, 0.72, 6.4], "600 K": [0.0056, 0.056, 0.55, 5.1], "900 K": [0.0046, 0.046, 0.46, 4.3]}, "c": {"300 K": [0.0059, 0.059, 0.58, 5.3], "600 K": [0.0047, 0.047, 0.47, 4.4], "900 K": [0.0041, 0.041, 0.41, 3.9]}}, "fermi_level_below_the_valence_band_top_eV": {"300 K": [-0.16, -0.1, -0.04, 0.03], "600 K": [-0.37, -0.26, -0.13, 0.0], "900 K": [-0.6, -0.42, -0.24, -0.04]}, "conductivity_mass_in_electron_masses": {"300 K": [4.1, 4.1, 4.2, 4.7], "600 K": [5.3, 5.3, 5.4, 5.8], "900 K": [6.3, 6.3, 6.4, 6.8]}, "seebeck_mass_in_electron_masses": {"300 K": [6.1, 6.1, 6.1, 5.4], "600 K": [4.5, 4.5, 4.5, 4.0], "900 K": [3.6, 3.6, 3.6, 3.3]}, "highest_power_factor_over_relaxation_time_1e10_W_per_m_K2_s": {"300 K": 12, "600 K": 16, "900 K": 17}, "doping_at_that_power_factor_per_cm3": {"300 K": 6e+20, "600 K": 9e+20, "900 K": 1e+21}, "seebeck_coefficient_at_that_power_factor_microvolt_per_K": {"300 K": 182, "600 K": 190, "900 K": 204}, "gap_of_these_bands_eV": 3.51}, "structure": {"cell": {"a": 7.404, "c": 17.713}, "sites": [["Bi", "9d", 0.5, 0, 0.5], ["Mg", "3a", 0, 0, 0], ["Mg", "3b", 0, 0, 0.5], ["Sb", "9e", 0.5, 0, 0], ["O", "6c", 0, 0, 0.1113], ["O", "18h", 0.1345, 0.8655, 0.6866], ["O", "18h", 0.1426, 0.8574, 0.4419]], "relaxed_in": "r²SCAN", "starting_structure": "a guess, made by putting other elements into another crystal's structure, and relaxing or resizing it with learned potentials"}, "ground_state": {"method": "r²SCAN", "program": "dft", "energy_above_hull_meV_per_atom": 7, "magnetic_order": "none"}, "notes_on_the_results": {"notes": ["The bands are r²SCAN's, corrected by a fit to HSE06's own levels at 34 k-points. Near the edges the fit misses a point that is left out of it by about 3 meV, on average.", "The bands have a gap of 3.51 eV, against a gap of 2.80 eV in r²SCAN with spin–orbit coupling.", "Within 0.3 eV of their top, the valence bands have maxima at the zone-boundary point k = (0, 0.5, 1) (3 valleys) and at the zone-boundary point k = (0, 0, 1.5) (one valley, 0.14 eV lower). Here k is in the reciprocal axes of the conventional cell. Valleys with a barrier of under 15 meV between them count as one.", "The highest power factor is sought among the dopings of 10¹⁷ to 10²¹ per cm³ that give the coefficient the carriers' own sign, and leave the Fermi level within 0.5 eV of the gap. At 900 K it is still rising at one of those limits.", "The remaining notes are on the crystal's structure and ground state.", "Without spin–orbit coupling, a wide gap in r²SCAN of an oxide of Bi is typically within about 10% of the measured edge of absorption."]}, "run_times": {"this_property": ["r²SCAN+SOC single point with band energies, 5 runs (22 atoms, 50 k-points): from 13 s (bands at 4 k-points) to 60 s (bands at 58 k-points) on 16 vCPUs, summing to 2.9 min.", "Gaussian-process model of a hybrid's correction to the bands, 3 runs: 1 to 2 s each on 4 vCPUs (AMD EPYC), summing to 4 s.", "HSE06+SOC single point with band energies, 4 runs (22 atoms, 16 k-points, light settings): from 2.5 min to 3.6 min (both of those: bands at 6 k-points) on 32 vCPUs (Intel Xeon), summing to 12 min.", "BoltzTraP2, band interpolation and Boltzmann transport (22 atoms, 8 bands, 101 irreducible k-points): 3 s on 4 vCPUs (AMD EPYC).", "BoltzTraP2, band interpolation and search for valleys (22 atoms, 8 bands, 101 irreducible k-points): 1 s on 4 vCPUs (AMD EPYC).", "Together these used 7.0 vCPU-hours."]}}